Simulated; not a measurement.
{"formula": "VS4", "space_group": "C2/c", "property": "magnetic ground state among collinear orders", "method": {"name": "r²SCAN+rVV10", "program": "dft", "known_error": "On insulators without a U in our tests, it told rightly whether a magnet has a net moment or is an antiferromagnet in 124 of 135, missed measured ordered moments by 0.4 μB on average, and gave an order to 9 of 22 that really have none."}, "notes": ["The moments are spins alone, and a site's is that within a sphere whose radius is about 0.4 of its atom's shortest bond.", "Without a U, the gap in r²SCAN+rVV10 of a compound with moments on an open d shell can be several times too narrow."], "caution": "Some of these results are doubtful; see the notes after them.", "structure": {"cell": {"a": 12.808, "b": 10.344, "c": 6.792, "beta": 110.87}, "sites": [["V", "8f", 0.1259, 0.2486, 0.3759], ["S", "8f", 0.0168, 0.3464, 0.0278], ["S", "8f", 0.0317, 0.1509, 0.0422], ["S", "8f", 0.2225, 0.2021, 0.7443], ["S", "8f", 0.247, 0.0687, 0.5467]], "relaxed_in": "r²SCAN+rVV10", "starting_structure": "a measured one from the Crystallography Open Database"}, "values": {"magnetic_order": "antiferromagnetic", "kind_of_order_is_decided_in_this_method": true, "net_moment_μB_per_formula_unit": 0.0, "site_moments_μB": {"V": [0.96, -0.96]}, "list_of_orders": [{"order": "the ground state's order (spins opposed in all of the V–V pairs at 3.02 Å, all at 3.07 Å and all at 6.16 Å)", "energy_meV_per_magnetic_atom": -192}, {"order": "spins opposed in all of the V–V pairs at 3.02 Å, all at 3.07 Å and none at 6.16 Å", "energy_meV_per_magnetic_atom": -191}, {"order": "spins opposed in all of the V–V pairs at 3.02 Å, none at 3.07 Å and none at 6.16 Å", "energy_meV_per_magnetic_atom": -127}, {"order": "spins opposed in all of the V–V pairs at 3.02 Å, none at 3.07 Å and all at 6.16 Å", "energy_meV_per_magnetic_atom": -126}, {"order": "parallel spins", "energy_meV_per_magnetic_atom": 0}]}, "ground_state": {"method": "r²SCAN+rVV10", "program": "dft", "energy_above_hull_meV_per_atom": 0}, "notes_on_the_results": {"notes": ["By their coarse meshes of k-points, the list's energies can be several meV off.", "Spins are opposed in all of the V–V pairs at 3.02 Å and in all at 3.07 Å. The spins form alternating (210) layers, 2.6 Å apart.", "This is the lowest state found from 16 collinear starts. The list's distances and energies, per V, are from rougher runs with fewer k-points, on one structure close to the final one. With the two compared states relaxed and with the full k-points, this state lies 117 meV per V below the state without moments. The list leaves out further states, from −95 up."]}}